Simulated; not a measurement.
{"formula": "CsFePO4", "space_group": "P2_1", "property": "Bader charges", "method": {"name": "r²SCAN+U (U = 2.5 eV on Fe), with Bader's analysis of the density", "program": "our DFT code", "known_error": "In our tests on over 100 crystals, our DFT code's and VASP's mean charges of an element differed by 0.01 e in the median, and by about 0.3 e at most, in perchlorates, where our DFT code's match a calculation with all the electrons."}, "notes": ["A Bader charge is not an oxidation state: in a salt it's usually smaller, and in an alloy it also counts how the atoms share the space.", "Our own script averages the atoms' charges, and gives any maximum of the density on a bond between two like atoms of a non-metal or metalloid to those atoms.", "The remaining notes are on the crystal's structure and ground state.", "In our tests on oxides, the gap in r²SCAN with a U missed measured ones by 0.5 eV on average, and was about as often too wide as too narrow.", "r²SCAN+U can choose the wrong magnetic order, or give one to a crystal that really has none."], "caution": "The crystal's structure or ground state is in some doubt; see the notes after the results.", "structure": {"cell": {"a": 8.835, "b": 5.637, "c": 9.439, "beta": 91.52}, "sites": [["Cs", "2a", 0.1811, 0, 0.4865], ["Cs", "2a", 0.3161, 0.9791, 0.9925], ["Fe", "2a", 0.0693, 0.476, 0.1748], ["Fe", "2a", 0.4097, 0.5089, 0.6721], ["P", "2a", 0.0956, 0.4966, 0.8219], ["P", "2a", 0.4046, 0.5003, 0.3192], ["O", "2a", 0.0264, 0.2734, 0.7513], ["O", "2a", 0.0515, 0.7166, 0.7312], ["O", "2a", 0.0334, 0.5357, 0.9701], ["O", "2a", 0.2698, 0.4717, 0.8328], ["O", "2a", 0.2852, 0.3949, 0.2147], ["O", "2a", 0.3433, 0.4845, 0.4706], ["O", "2a", 0.4342, 0.762, 0.2806], ["O", "2a", 0.4473, 0.8582, 0.6923]], "relaxed_in": "r²SCAN+U (U = 2.5 eV on Fe)", "starting_structure": "a guess, made by putting other elements into another crystal's structure, and relaxing or resizing it with learned potentials"}, "values": {"mean_charges_e": {"Cs": 0.9, "Fe": 1.48, "P": 3.87, "O": -1.56}, "mean_basin_volumes_Å3": {"Cs": 35.5, "Fe": 12.3, "P": 2.8, "O": 16.7}}, "ground_state": {"method": "r²SCAN+U", "program": "our DFT code", "energy_above_hull_meV_per_atom": 0, "magnetic_order": "ferrimagnetic", "kind_of_order_is_decided_in_this_method": false}, "notes_on_the_results": {"notes": ["The remaining notes are on the crystal's structure and ground state.", "The lowest calculated mixture of competing phases rests on the fitted energy of Fe, with which that metal's compounds are usually off by 0.1 eV for each of its atoms, and seldom by over 0.3. Alloys and other metal-rich compounds of Fe are left out in r²SCAN+U, and one of them might lower the mixture.", "The magnetic order is undecided, since the lowest states are too close to rank with confidence. Its opposed Fe moments are equal, as in an antiferromagnet, and it counts as ferrimagnetic only because no symmetry relates their sites."]}, "run_times": {"this_property": ["Our DFT code, r²SCAN+U single point with Bader charges (28 atoms, 100 k-points, spin-polarised): 2.7 min on 16 vCPUs (Intel Xeon)."]}}